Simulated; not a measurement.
{"material": "amorphous Si₈₈La₇Zr₅ oxide", "family": "silicate glasses and oxynitrides", "design": {"base": "Si", "second": "La", "second_percent": 7, "third": "Zr", "third_percent": 5, "fourth": null, "fourth_percent": 0, "nitrogen": 0}, "nominal_atomic_percent": {"La": 2.36, "O": 66.27, "Si": 29.68, "Zr": 1.69}, "method": "One cell of this glass, which learned potentials quenched from the melt and DFT then relaxed. One cell's values scatter about the glass's. Springs kept the hot anions from pairing. So fast a quench leaves more disorder than a real glass has, and the composition may really crystallise or unmix. VASP then calculated the cells in r²SCAN+rVV10 at one k-point, without spin. A cell counts as relaxed if no force is over 0.15 eV/Å. A learned potential proposes how the ions follow a strain or a field, and directions in which it slides are pinned. That can leave one cell's modulus a fifth too high. The moduli are Voigt's averages, an upper bound. Neighbours are counted within 1.32 times the cation's usual distance to its three nearest anions, and their means are over the cations. The mean bond length averages each kind of bond's median. The formation energy is from the elements' crystals and molecules, whose runs had their own cutoff and k-meshes, with no correction. The electrons' responses are plain r²SCAN's. The spectrum is of independent electrons on a finer mesh, with the empty bands raised by HSE06's shift. Tauc's line is fitted where α is 30,000 to 100,000 per cm, and no gap is given where it ends well below the cells' lowest transitions. The index is at 633 nm, from ε∞ in a finite field, with that spectrum's dispersion.", "check_against_measurements": {"summary": "Against measurements on dense films and bulk glasses of oxides and oxynitrides, this method's mean error, and its root-mean-square error in a change, were: density 1% low and 5% (45 cases); Young's modulus 18% low and 21% (29 cases); index 1% high and 3% (34 cases); dielectric constant κ 3% low and 37% (76 cases); Tauc gap 13% low and 23% (31 cases, and 1 with no value). Over amorphous materials of all sorts, they were 1% high and 2% for 50 bond lengths, and 1% high and 13% for 53 coordination numbers. No formation energy or thermal conductivity was compared.", "properties": {"density": {"bar": "met", "least_change_taken_as_resolved": "12%"}, "Young's modulus": {"bar": "missed, with an error in a change of 21% (23% among films), against a bar of 11% and 64% for predicting no change", "least_change_taken_as_resolved": "26%"}, "refractive index": {"bar": "missed, with an error in a change of 4.1% among films, against a bar of 3.5% and 19% for predicting no change", "least_change_taken_as_resolved": "7%"}, "dielectric constant κ": {"bar": "missed, with an error in a change of 37% (45% among films), against a bar of 15% and 90% for predicting no change", "least_change_taken_as_resolved": "57%"}, "Tauc gap": {"bar": "missed, with an error in a change of 23%, against a bar of 9% and 39% for predicting no change", "least_change_taken_as_resolved": "26%"}, "mean bond length": {"bar": "missed, with an error in a change of 2.7% among films, against a bar of 2% and 22% for predicting no change", "least_change_taken_as_resolved": "4%"}, "mean coordination number": {"bar": "missed, with an error in a change of 13% (15% among films), against a bar of 10% and 69% for predicting no change", "least_change_taken_as_resolved": "17%"}}}, "atoms_in_the_cell": {"La": 2, "O": 65, "Si": 30, "Zr": 1}, "density_g_per_cm3": 2.564, "youngs_modulus_gpa": 57.773, "mean_coordination": 4.212, "mean_bond_length_angstrom": 1.735, "formation_energy_ev_per_atom": -3.008, "bulk_modulus_gpa": 35.716, "shear_modulus_gpa": 23.477, "failures": [], "structure_from_the_learned_potential": {"cubic_cell_side_angstrom": 11.383, "positions_angstrom": {"La": [[2.671, 5.566, 3.776], [3.476, 8.516, 7.608]], "O": [[5.261, 1.418, 7.701], [5.48, 10.262, 7.583], [7.276, 10.243, 5.438], [9.819, 3.834, 10.021], [4.357, 10.46, 1.05], [11.085, 10.65, 10.179], [2.191, 5.435, 1.636], [1.215, 8.633, 8.984], [2.363, 0.231, 2.388], [8.614, 5.269, 0.376], [9.38, 7.273, 1.943], [4.41, 7.009, 3.653], [9.487, 2.871, 1.104], [11.094, 8.864, 0.576], [0.024, 10.595, 2.622], [7.289, 8.346, 7.19], [4.023, 1.923, 1.35], [8.616, 9.324, 11.117], [10.117, 8.358, 9.394], [5.773, 3.582, 9.003], [7.509, 11.006, 2.97], [5.098, 8.745, 5.635], [8.865, 1.739, 3.393], [2.886, 3.977, 8.201], [4.244, 5.302, 10.04], [10.045, 4.02, 3.435], [2.083, 9.156, 1.704], [3.752, 2.702, 10.338], [1.249, 4.882, 6.335], [9.078, 9.006, 3.909], [11.186, 4.8, 0.723], [0.122, 7.294, 7.097], [5.58, 3.819, 0.461], [9.804, 6.453, 4.382], [0.104, 8.079, 3.119], [1.736, 5.073, 10.418], [5.234, 3.407, 6.081], [7.481, 3.083, 7.27], [2.162, 3.374, 4.163], [5.022, 3.424, 3.277], [0.008, 1.807, 2.56], [2.407, 7.202, 5.774], [7.453, 7.363, 9.619], [7.826, 5.46, 2.867], [1.721, 2.997, 0.608], [6.453, 1.595, 4.495], [3.076, 11.081, 8.195], [5.034, 0.011, 9.953], [1.861, 2.24, 6.556], [11.092, 6.039, 9.21], [2.352, 6.402, 8.232], [1.258, 0.797, 4.577], [6.488, 8.664, 3.475], [3.975, 9.674, 3.486], [8.188, 4.595, 5.302], [9.599, 4.682, 7.51], [2.279, 0.628, 10.976], [5.159, 7.292, 8.221], [7.099, 7.308, 0.825], [3.842, 1.538, 4.876], [0.341, 3.519, 8.354], [3.381, 9.39, 10.244], [6.634, 1.884, 1.909], [5.999, 9.18, 10.837], [7.21, 5.731, 7.513]], "Si": [[10.559, 4.56, 8.793], [5.314, 2.807, 1.745], [6.353, 9.432, 6.47], [8.964, 5.1, 4.001], [7.626, 9.719, 3.922], [10.198, 9.375, 10.673], [0.482, 9.172, 1.962], [9.988, 2.6, 2.622], [4.695, 10.092, 10.9], [1.403, 4.597, 0.553], [7.358, 1.213, 3.196], [5.126, 2.517, 4.69], [4.909, 3.84, 10.342], [8.16, 6.31, 1.509], [0.884, 0.527, 3.026], [1.459, 6.426, 6.776], [11.346, 7.587, 8.712], [5.89, 2.897, 7.531], [2.272, 2.019, 4.983], [2.828, 5.208, 9.268], [9.788, 4.183, 0.207], [2.909, 2.004, 0.16], [9.925, 7.724, 3.387], [6.751, 7.137, 8.175], [4.948, 8.443, 3.984], [4.67, 0.097, 8.373], [3.22, 10.243, 2.174], [1.575, 3.591, 7.334], [8.119, 4.536, 6.915], [7.333, 8.303, 10.934]], "Zr": [[1.723, 10.532, 9.773]]}}, "structure_relaxed_by_dft": {"cubic_cell_side_angstrom": 11.34, "positions_angstrom": {"La": [[2.799, 5.449, 3.771], [3.45, 8.496, 7.552]], "O": [[5.214, 1.433, 7.672], [5.454, 10.226, 7.558], [7.256, 10.224, 5.425], [9.771, 3.802, 9.976], [4.366, 10.44, 1.046], [11.015, 10.621, 10.137], [2.176, 5.411, 1.663], [1.203, 8.61, 8.915], [2.374, 0.232, 2.393], [8.552, 5.238, 0.371], [9.323, 7.244, 1.937], [4.469, 6.954, 3.61], [9.47, 2.849, 1.102], [11.073, 8.795, 0.533], [0.028, 10.553, 2.56], [7.271, 8.307, 7.166], [3.987, 1.953, 1.381], [8.572, 9.27, 11.08], [10.062, 8.326, 9.324], [5.769, 3.584, 9.003], [7.481, 10.991, 2.954], [5.091, 8.699, 5.607], [8.843, 1.759, 3.409], [2.897, 3.97, 8.17], [4.237, 5.324, 10.007], [10.025, 4.036, 3.415], [2.092, 9.125, 1.662], [3.737, 2.723, 10.324], [1.251, 4.839, 6.296], [9.076, 9.014, 3.889], [11.123, 4.819, 0.709], [0.109, 7.254, 7.034], [5.542, 3.863, 0.506], [9.732, 6.453, 4.384], [0.112, 8.043, 3.09], [1.737, 5.077, 10.386], [5.194, 3.429, 6.081], [7.451, 3.048, 7.251], [2.153, 3.282, 4.135], [4.979, 3.441, 3.308], [0.026, 1.807, 2.588], [2.411, 7.152, 5.708], [7.418, 7.302, 9.586], [7.772, 5.429, 2.862], [1.673, 2.993, 0.599], [6.442, 1.616, 4.506], [3.045, 11.048, 8.155], [5.007, 0.029, 9.914], [1.868, 2.204, 6.547], [11.049, 6.009, 9.16], [2.325, 6.383, 8.179], [1.259, 0.72, 4.586], [6.499, 8.634, 3.453], [3.975, 9.621, 3.468], [8.144, 4.547, 5.273], [9.573, 4.648, 7.459], [2.28, 0.626, 10.954], [5.125, 7.26, 8.172], [7.03, 7.274, 0.829], [3.852, 1.488, 4.893], [0.354, 3.483, 8.334], [3.344, 9.361, 10.209], [6.607, 1.918, 1.923], [5.961, 9.139, 10.754], [7.17, 5.688, 7.476]], "Si": [[10.52, 4.525, 8.751], [5.281, 2.832, 1.769], [6.336, 9.398, 6.451], [8.921, 5.089, 3.989], [7.617, 9.707, 3.909], [10.144, 9.329, 10.616], [0.491, 9.121, 1.922], [9.969, 2.605, 2.626], [4.668, 10.061, 10.85], [1.381, 4.601, 0.56], [7.34, 1.236, 3.201], [5.102, 2.512, 4.708], [4.893, 3.863, 10.332], [8.099, 6.282, 1.505], [0.887, 0.509, 3.02], [1.451, 6.391, 6.713], [11.295, 7.555, 8.648], [5.858, 2.903, 7.528], [2.273, 1.948, 4.981], [2.823, 5.212, 9.232], [9.738, 4.165, 0.202], [2.884, 2.015, 0.178], [9.888, 7.707, 3.373], [6.717, 7.096, 8.139], [4.962, 8.4, 3.958], [4.636, 0.105, 8.336], [3.225, 10.203, 2.159], [1.585, 3.564, 7.309], [8.086, 4.5, 6.883], [7.285, 8.256, 10.889]], "Zr": [[1.689, 10.507, 9.741]]}}, "run_times": ["melt and quench on the learned potential PET-MAD-S 1.6 (with VASP's single points, to correct its pressure), 6 runs (98 to 101 atoms): 2,830 to 7,549 s each on 4 vCPUs (AMD EPYC, Intel Xeon).", "r²SCAN+rVV10 relaxation in VASP, 6 runs (98 to 101 atoms): 232 to 1,305 s each on 16 vCPUs (AMD EPYC, Intel Xeon).", "r²SCAN response to a field in VASP, 4 runs (100 to 101 atoms): 3,123 to 4,624 s each on 16 vCPUs (AMD EPYC).", "r²SCAN response to a field in VASP (again, by damped steps, as the Born charges had missed their sum rule), 2 runs (100 to 101 atoms): 1,994 to 2,531 s each on 16 vCPUs (AMD EPYC).", "r²SCAN+rVV10 force constants in VASP, 4 runs (100 to 101 atoms): 504 to 1,269 s each on 16 vCPUs (AMD EPYC, Intel Xeon).", "r²SCAN+rVV10 elastic constants in VASP, 6 runs (98 to 101 atoms): 878 to 1,580 s each on 16 vCPUs (AMD EPYC).", "HSE06 levels in VASP, 4 runs (100 to 101 atoms): 218 to 296 s each on 16 vCPUs (AMD EPYC).", "r²SCAN optical spectrum in VASP, 4 runs (100 to 101 atoms): 495 to 981 s each on 16 vCPUs (AMD EPYC, Intel Xeon)."]}